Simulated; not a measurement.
{"formula": "SrNiIn", "space_group": "C2/m", "property": "optical response and colour of a metal", "method": {"name": "r²SCAN", "program": "dft", "known_error": "In our tests on 21 metals, its reflectance near 633 nm missed the measured one by 4 percentage points in the median, but by 19 to 28 in copper, TiN and AuAl₂, and in an earlier test by 38 in VN."}, "notes": ["The spectrum is that of independent particles, without local fields or spin–orbit coupling. The free electrons' damping isn't calculated, but taken as 0.1 eV. The transitions between bands are smeared by 0.1 eV, and their lifetimes, which would smooth peaks and dips, are left out.", "A reflectance is a flat surface's at normal incidence, and the colour is that of its mirror reflection in daylight. They and ε are means over polarisations. The film is free-standing and has that mean ε, and the sunlight is AM1.5G. The sphere is far smaller than the wavelength, and a value for a range is a mean over photon energy.", "The lowest plasmon is taken as the first energy at which ε₁ rises through zero with an ε₂ under 2, or under 5 if that zero is sharp. The strongest peak of energy loss can lie far higher. Over 8 eV ε₁ often grazes zero, so the plasmon can be many eV wide, and another zero could have counted. Its energy hasn't been tested against measurement."], "structure": {"cell": {"a": 12.744, "b": 4.216, "c": 5.669, "beta": 100.9}, "sites": [["Sr", "4i", 0.1218, 0, 0.3225], ["Ni", "4i", 0.2169, 0, 0.8964], ["In", "4i", 0.4016, 0, 0.1864]], "relaxed_in": "r²SCAN", "starting_structure": "a calculated one from the Alexandria database"}, "values": {"unscreened_plasma_energy_of_free_electrons_eV": 3.42, "least_unscreened_plasma_energy_over_polarisations_eV": 1.92, "polarisation_of_plasmon_and_onset": "in the direction in which the crystal conducts best", "lowest_plasmon_eV": 10.82, "interband_onset_eV": null, "reflectance_percent": {"450 nm": 49, "550 nm": 52, "633 nm": 55, "650 nm": 56}, "permittivity_at_633_nm": {"ε1": -4.7, "ε2": 13}, "interband_ε2": {"0.5 eV": 60, "0.75 eV": 42, "1 eV": 31, "1.25 eV": 25, "1.5 eV": 19, "2 eV": 12, "3 eV": 8.1, "5 eV": 3.8}, "plasmonic_quality_−ε1/ε2_at_633_nm": 0.38, "colour_CIELAB": {"L*": 77, "a*": 2, "b*": 4, "C*": 4}, "sunlight_absorbed_by_an_opaque_piece_percent": 41, "daylight_through_a_10_nm_film_percent": 37, "width_of_hyperbolic_range_eV": 0.0, "absorption_of_a_small_sphere_in_water_um2_per_um3": {"400 to 700 nm": 25, "700 to 1350 nm": 6.0}, "mean_interband_ε2_from_800_to_2500_nm": 33}, "ground_state": {"method": "r²SCAN", "program": "dft", "energy_above_hull_meV_per_atom": 44, "magnetic_order": "none"}, "notes_on_the_results": {"notes": ["The free electrons' plasma energy is 3.42 eV (4.4 along b, 3.4 perpendicular to the bc plane and 1.9 along c). The plasmon is given for light polarised in the direction in which the crystal conducts best. With the transitions between bands, the lowest plasmon lies at 10.82 eV, where that polarisation's ε₁ rises through zero and ε₂, with the free electrons' part, is 0.64.", "For light polarised in the direction in which the crystal conducts best, the ε₂ of the transitions between bands is already over 1 at 0.3 eV, the lowest energy that is looked at, so no onset is given. A clear window, in which it stays under 1 just above the plasmon, is looked for only where the plasmon lies under 5 eV.", "At 633 nm, by axis, ε is −7.8 + 12i along b, −5.4 + 13i at 43° from c and −0.93 + 12i at 32° from a. Depending on the polarisation, the reflectance runs from 49 to 62%, a contrast of 13 points.", "The absorption of a small sphere of it in water has no strong, clear peak between 0.5 and 5 eV, but rises to 99 μm² per μm³ by 5 eV. The sphere's plasmon needs ε₁ near −3.5 and a small ε₂.", "From 0.32 eV to 1.82 eV, ε₁ is negative for one polarisation and positive for another, and that is the widest of several such stretches. But to count as hyperbolic it has to be larger in size than ε₂ in both, and no such range is 0.05 eV wide. Within that stretch it comes nearest at 0.88 eV, where ε is −35 + 50i along b and 18 + 27i at 11° from c."]}, "run_times": {"this_property": ["r²SCAN single point with independent-particle optics (6 atoms, 420 k-points, 210-point k-mesh for the optics, 104 bands, k·p interpolation between the k-points): 1.8 min on 4 vCPUs (AMD EPYC)."]}}